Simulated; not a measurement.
{"formula": "CdSiP2", "space_group": "I-42d", "property": "point defect", "of": {"defect": "P on Cd's site"}, "method": {"name": "HSE06 supercell at one k-point, with the atoms relaxed from where r²SCAN left them after a search in PBEsol, and corrected for its size, with r²SCAN's changes of energy in a larger supercell of 96 atoms", "program": "VASP 6.6.1, with our DFT code for the band gap and the permittivities, and pydefect 0.10.1 for the correction", "known_error": "This sort of defect wasn't checked systematically, but donors' levels deeper than 0.1 eV were 0.3 eV from measured ones on average, and anion vacancies' 0.5 eV; those tests had no larger supercell and no relaxation in the hybrid."}, "notes": ["Charges from +3 to −3 were calculated, in a supercell of 48 atoms whose images lie 10.4 Å apart. There, at one mean-value k-point, away from Γ, VASP relaxed 26 defect structures with PBEsol, and then, with r²SCAN, the best at each charge that the defect held. A relaxation stops, often at its first step in the second functional, once it is predicted to gain under 4 meV more in the first or 8 meV in the second, and that gain is counted. One that runs out of steps may have up to 50 meV left. The size correction (after Kumagai and Oba) uses a static permittivity of 11.8 to 12.3 by axis.", "The remaining notes are on the crystal's structure and ground state.", "The gap in r²SCAN is typically 20 to 30% too narrow, by our tests."], "caution": "Some of these results are doubtful; see the notes after them.", "values": {"host_band_gap_eV": 2.01, "stable_charges": [3, 2, 1, 0, -1], "transition_levels": [{"charges": "+3/+2", "above_valence_band_eV": 0.13, "below_conduction_band_eV": 1.88}, {"charges": "+2/+1", "above_valence_band_eV": 0.4, "below_conduction_band_eV": 1.61}, {"charges": "+1/0", "above_valence_band_eV": 1.08, "below_conduction_band_eV": 0.94}, {"charges": "0/-1", "above_valence_band_eV": 1.37, "below_conduction_band_eV": 0.64}], "capture_of_a_carrier": {"charge_before": 0, "captures": "hole", "zero_phonon_line_eV": 1.08, "relaxation_energy_eV": 0.49, "mean_phonon_energy_meV": 25, "huang_rhys_factor": 19.4, "classical_barrier_to_nonradiative_capture_eV": 0.18, "emission_peak_if_radiative_eV": 0.59, "emission_width_at_300_K_eV": 0.39}}, "structure": {"cell": {"a": 5.694, "c": 10.482}, "sites": [["Cd", "4a", 0, 0, 0], ["Si", "4b", 0, 0, 0.5], ["P", "8d", 0.2962, 0.25, 0.125]], "relaxed_in": "r²SCAN", "starting_structure": "a calculated one from the Open Quantum Materials Database"}, "ground_state": {"method": "r²SCAN", "program": "our DFT code", "energy_above_hull_meV_per_atom": 0, "magnetic_order": "none"}, "notes_on_the_results": {"notes": ["VASP then relaxed the perfect cell and seven of the defect's structures in HSE06, on the same lattice. The perfect cell's atoms moved by up to 0.01 Å, which gained 0.00 eV, and the defect's structures were given the same moves beforehand. The valence-band top is the perfect cell's highest level, moved by r²SCAN's step from its k-point to the true top, and the gap of 2.0 eV is HSE06's by our DFT code.", "With r²SCAN, VASP also relaxed the states that are stable or nearly so in a larger supercell, of 96 atoms whose images lie 13.2 Å apart, and corrected them likewise. That changed their energies by −0.07 eV at +3, +0.09 eV at +2, +0.21 eV at +1, +0.18 eV at 0, +0.17 eV at −1 and +0.08 eV at −2. HSE06 wasn't run in that cell, and its energies at those charges are given the same changes. A still larger cell might move a level by up to as much again, either way.", "As the Fermi level rises through the gap, the defect's charge goes from +3 to +2, then +1, then 0, then −1. (+3/+2) lies 0.13 eV above the valence-band top and 1.88 eV below the conduction-band bottom. (+2/+1) lies 0.40 eV above the valence-band top and 1.61 eV below the conduction-band bottom. (+1/0) lies 1.08 eV above the valence-band top and 0.94 eV below the conduction-band bottom. (0/−1) lies 1.37 eV above the valence-band top and 0.64 eV below the conduction-band bottom.", "Counting from the valence-band top, the study from r²SCAN's energies, in the same gap, has (+3/+2) at 0.10 eV; (+2/+1) at 0.43 eV; (+1/0) at 1.02 eV; (0/−1) at 1.42 eV.", "At a charge of +3, it has 4 P at 2.33 Å, where Cd had 4 P at 2.57 Å. At a charge of +2, with one unpaired electron and 71% of the atoms' spin on three P, it has 4 P at 2.31 to 2.57 Å, where Cd had 4 P at 2.57 Å. At a charge of +1, it has 4 P at 2.31 to 2.62 Å, where Cd had 4 P at 2.57 Å, and lies 0.3 Å off the site. At a charge of 0, with one unpaired electron and 71% of the atoms' spin on two P, it has 3 P at 2.25 to 2.64 Å, where Cd had 4 P at 2.57 Å (of which 1 P is now 2.81 Å away), and lies 0.4 Å off the site. At a charge of −1, it has 3 P at 2.20 to 2.71 Å, where Cd had 4 P at 2.57 Å (of which 1 P is now 3.09 Å away), and lies 0.7 Å off the site.", "At a charge of −3 it can rearrange, but the best such structure that was found misses being stable by 0.72 eV where it comes nearest: it has 2 P at 2.17 to 2.73 Å and 1 Si at 2.22 Å, where Cd had 4 P at 2.57 Å (of which 2 P are now 2.98 to 3.37 Å away), and lies 1.3 Å off the site.", "The defect's own relaxation in HSE06 gained 0.02 eV at +3, 0.02 eV at +2, 0.03 eV at +1, 0.03 eV at 0, 0.03 eV at −1, 0.02 eV at −2 and 0.02 eV at −3.", "At a charge of 0 the defect can capture a hole from the valence-band top, which frees 1.08 eV. The atoms then move, by 4.0 amu^½ Å in mass-weighted distance, and give 0.49 eV to phonons, so the emission peaks at 0.59 eV. Of that relaxation, 0.03 eV is the correction for the cell's size, mostly for the ions' polarisation beyond it. The motion and its forces are only those within the cell. By the forces that set off that motion, the phonons' mean energy is 25 meV, and so the Huang–Rhys factor is 19. That makes the band 0.26 eV wide at half its height in the cold, and 0.39 eV at 300 K. The two states' parabolas cross 0.18 eV up, which is the classical barrier to capture without light. Any error in HSE06's gap passes into these energies. Stiff modes rule the phonons' mean energy, so the Huang–Rhys factor is a lower bound. In our one test, HSE06 put the emission of C in GaN 0.6 eV too low.", "That near the valence-band top, and at so high a charge, (+3/+2) may not lie in the gap at all, given the error of the correction for the cell's size.", "Places off the site weren't searched at a charge of +3, and so small an ion may lie lower at one. Only the nearest neighbours are listed, so longer bonds may be left out."]}, "run_times": {"this_property": ["Our DFT code, r²SCAN single point (8 atoms, 75 k-points): 7 s on 4 vCPUs (AMD EPYC).", "Our DFT code, HSE06 single point with band energies (8 atoms, 75 k-points, bands at 3 k-points): 36 s on 16 vCPUs (AMD EPYC).", "Our DFT code, r²SCAN single point with band energies (8 atoms, 5×5×5 k-mesh, bands at 4 k-points): 8 s on 4 vCPUs (AMD EPYC).", "Our DFT code, r²SCAN DFPT Γ-point phonons, permittivity and Born charges with their ground state (8 atoms, 5×5×5 k-mesh, further k-points of its own for the field's response): 20 s on 16 vCPUs (AMD EPYC).", "pydefect, finite-size charge corrections, 42 runs: 2 to 3 s each on 4 vCPUs, summing to 92 s.", "Its runs, timed or not, include those on the perfect crystal, and the semilocal search for the defect's structures."]}}